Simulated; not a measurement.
{"formula": "Cd2B2O5", "space_group": "P-1", "property": "point defect", "of": {"defect": "interstitial Cd"}, "method": {"name": "HSE06 supercell at one k-point, with the atoms held where r²SCAN left them after a search in PBEsol, and corrected for its size", "program": "VASP 6.6.1, with our DFT code for the band gap and the permittivities, and pydefect 0.10.1 for the correction"}, "notes": ["Charges from +2 to 0 were calculated, in a supercell of 90 atoms whose images lie 9.5 Å apart. There, at one mean-value k-point, away from Γ, VASP relaxed seven defect structures with PBEsol, and then, with r²SCAN, the best at each charge that the defect held. A relaxation stops, often at its first step in the second functional, once it is predicted to gain under 4 meV more in the first or 8 meV in the second, and that gain is counted. One that runs out of steps may have up to 50 meV left. The size correction (after Kumagai and Oba) uses a static permittivity of 7.3 to 11.0 by axis.", "Only its likeliest places were calculated, so a lower one may have been missed. Only the nearest neighbours are listed, so longer bonds may be left out.", "The remaining notes are on the crystal's structure and ground state.", "The gap in r²SCAN is typically 20 to 30% too narrow, by our tests."], "caution": "Some of these results are doubtful; see the notes after them.", "structure": {"cell": {"a": 3.45, "b": 6.372, "c": 9.965, "alpha": 105.72, "beta": 90.78, "gamma": 91.82}, "sites": [["Cd", "2i", 0.2257, 0.3473, 0.0924], ["Cd", "2i", 0.2495, 0.7764, 0.6255], ["B", "2i", 0.3227, 0.8745, 0.1813], ["B", "2i", 0.3284, 0.3274, 0.656], ["O", "2i", 0.2007, 0.0802, 0.1981], ["O", "2i", 0.2569, 0.2922, 0.5177], ["O", "2i", 0.2713, 0.705, 0.0645], ["O", "2i", 0.2737, 0.524, 0.7495], ["O", "2i", 0.4767, 0.1527, 0.6999]], "relaxed_in": "r²SCAN", "starting_structure": "a measured one from the Crystallography Open Database"}, "values": {"host_band_gap_eV": 4.36, "stable_charges": [2, 0], "further_charges_may_be_stable": true, "transition_levels": [{"charges": "+2/0", "above_valence_band_eV": 3.3, "below_conduction_band_eV": 1.06}]}, "ground_state": {"method": "r²SCAN", "program": "our DFT code", "energy_above_hull_meV_per_atom": 0, "magnetic_order": "none"}, "notes_on_the_results": {"notes": ["VASP then ran HSE06 on three of the defect's structures and on the perfect cell, with the atoms held. Those are the states that were stable in r²SCAN or might become so, and the hybrid hasn't tested any other charge. The valence-band top is the perfect cell's highest level, moved by r²SCAN's step from its k-point to the true top, and the gap of 4.4 eV is HSE06's by our DFT code.", "As the Fermi level rises through the gap, the defect's charge goes from +2 to 0. (+2/0) lies 3.30 eV above the valence-band top and 1.06 eV below the conduction-band bottom. It takes more than one electron at once, but there the charge +1 lies 0.07 eV higher, so near that a negative U isn't shown. No negative state was found to be stable in the gap.", "Counting from the valence-band top, the study from r²SCAN's energies, in the same gap, has (+2/0) at 3.20 eV.", "At a charge of +2, it has 6 O at 2.26 to 2.46 Å and 2 B at 2.51 Å. At a charge of 0, it has 5 O at 2.41 to 2.90 Å, 3 Cd at 2.60 to 2.83 Å and 2 B at 2.64 to 2.72 Å.", "No run was made at a negative charge, since the search stops where PBEsol shows no level of the defect's own for more electrons, so such a state isn't ruled out.", "HSE06 often makes so wide a gap too narrow, by a few tenths of an eV or, in the widest, by over 2 eV, so levels may lie further from one edge or both than is given, and one just inside the true gap may be missed."], "on_the_method": {"known_error": "This sort of defect wasn't checked systematically, but donors' levels deeper than 0.1 eV were 0.3 eV from measured ones on average, and anion vacancies' 0.5 eV."}}, "run_times": {"this_property": ["Our DFT code, r²SCAN single point (18 atoms, 48 k-points): 14 s on 4 vCPUs (Intel Xeon 6975P-C).", "Our DFT code, HSE06 single point with band energies (18 atoms, 30 k-points, bands at 1 k-point): 91 s on 16 vCPUs (Intel Xeon).", "Our DFT code, r²SCAN single point with band energies (18 atoms, 96 k-points, bands at 4 k-points): 32 s on 4 vCPUs (Intel Xeon 6975P-C).", "Our DFT code, r²SCAN DFPT Γ-point phonons, permittivity and Born charges with their ground state (18 atoms, 48 k-points, further k-points of its own for the field's response): 6 s on one H100 GPU.", "pydefect, finite-size charge corrections, 9 runs: 2 to 3 s each on 4 vCPUs, summing to 19 s.", "Its runs, timed or not, include those on the perfect crystal, and the semilocal search for the defect's structures."]}}